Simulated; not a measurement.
{"formula": "TiO2", "space_group": "I4_1/amd", "property": "a dopant's or impurity's charge states, levels and formation energy", "of": {"defect": "Ge on Ti's site"}, "series": ["Guests on Ti's site in TiO2 (I4_1/amd)", "Ge on Ti's site in different crystals"], "results": {"r²SCAN": {"method": {"name": "r²SCAN supercell at one k-point, searched from several starting structures in PBEsol, corrected for its size, and set against HSE06's band edges, with the energies of the states that are stable or nearly so from a larger supercell of 144 atoms", "program": "VASP 6.6.1 for the supercells and the alignment of the band edges, and our DFT code for the host's permittivities, gap in HSE06 and competing phases, with our own scripts for the search, the relaxations and the size correction", "known_error": "As it's run here, against 16 measured levels of s and p elements on a site (12 in Si or Ge), this method was 0.09 eV off on average, or 7% of the gap (34% at worst), where guessing mid-gap is 31% off. That passed our mark. It gave no value for 2 more. The tests of the method as it's run here weren't blind: the calculation, and our rules for which values count, were refined after results on those cases had been seen, though nothing was fitted to them. Localised holes have come out as much as 0.8 eV too deep, which for Zn in Ga₂O₃ was 108% of the measured depth. Formation energies were checked only for 8 interstitial 3d metals in Si, and were 0.43 eV (16%) from measured ones on average, and mostly too low.", "formation_energies": "They are VASP's, all raised by 0.11 eV, which is our DFT code's difference from it on single points at a charge of 0, each with its own elements. That is because VASP's PAW files here are lighter. At a charge of +2 the shifted energy still lies about 0.15 eV above our DFT code's."}, "values": {"host_band_gap_in_HSE06_eV": 3.63, "stable_charges": [1, 0], "further_charges_may_be_stable": true, "transition_levels": [{"charges": "+1/0", "rests_on": "the carrier's orbital in the distorted cell without it, which avoids self-interaction", "above_valence_band_eV": 0.54, "kind": "hole localised at the defect"}], "formation_energy_with_fermi_level_at_valence_band_top_eV": {"+1": -0.21, "0": 0.33}, "formation_energy_with_fermi_level_in_mid_gap_eV": 0.33, "growth_for_these_energies": {"favours_the_defect": "most", "chemical_potentials_from_elements_at_0_K_eV": {"Ge": -3.25, "Ti": -7.8}, "in_equilibrium_with": ["solid GeO₂ from the Materials Project"]}, "unpaired_electrons": {"+1": 1, "0": 0}, "capture_of_a_carrier": {"charge_before": 1, "captures": "electron", "relaxation_energy_eV": 1.01, "mean_phonon_energy_meV": 60, "huang_rhys_factor": 17.0, "classical_barrier_to_nonradiative_capture_eV": 1.07, "emission_peak_if_radiative_eV": 2.08, "emission_width_at_300_K_eV": 0.64}}, "bader_charges": {"method": "Bader's partition of r²SCAN's density in our DFT code, on VASP's structures and spins, in units of e. They are usually much smaller than formal charges.", "by_the_cell's_charge": {"+2": {"guest": 2.6, "atom_that_it_replaces": 2.37, "nearest_neighbours": [{"element": "O", "count": 6, "mean_charge": -1.06, "in_the_perfect_crystal": -1.19}]}, "0": {"guest": 2.6, "atom_that_it_replaces": 2.37, "nearest_neighbours": [{"element": "O", "count": 6, "mean_charge": -1.22, "in_the_perfect_crystal": -1.19}]}}}, "second_code": {"method": "Our DFT code repeated the stable states in r²SCAN as single points on VASP's structures and spins, with its own PAW files and its own energies of the elements. It then searched each for a lower electronic state, with the spin free and the atoms held. The structures, the band edges, any change in a larger supercell and any hydrogen-like estimate are taken from the first calculation, so those aren't checked. For a localised carrier only the closed shell at its structure was repeated, since its energy is taken from that.", "levels_above_valence_band": {"(+1/0)": {"VASP_eV": 0.54, "dft_eV": 0.56, "difference_as_percent_of_the_gap": 0.7}}, "formation_energy_from_the_elements_in_mid_gap": {"VASP_eV": 4.77, "dft_eV": 4.88, "difference_as_percent": 2.3}, "search_by_charge": {"+2": "It found no state more than 0.05 eV lower.", "0": "It found no state more than 0.05 eV lower."}}}, "HSE06": {"method": {"name": "HSE06 supercell at one k-point, with the atoms relaxed from where r²SCAN left them after a search in PBEsol, and corrected for its size, with r²SCAN's changes of energy in a larger supercell of 144 atoms", "program": "Our DFT code, after the semilocal runs in VASP 6.6.1, with our own scripts for the search, the relaxations and the size correction", "known_error": "As it's run here, against 18 measured levels of s and p elements on a site (13 in Si or Ge), this method was 0.08 eV off on average, or 9% of the gap (36% at worst), and mostly too high, where guessing mid-gap is 32% off. That passed our mark. The tests of the method as it's run here weren't blind: the calculation, and our rules for which values count, were refined after results on those cases had been seen, though nothing was fitted to them. It usually binds a localised hole less deeply than the study in r²SCAN does."}, "values": {"host_band_gap_eV": 3.67, "stable_charges": null, "transition_levels": null}}, "DD-RSH-CAM": {"method": {"name": "DD-RSH-CAM supercell at one k-point, with the atoms relaxed from where r²SCAN left them after a search in PBEsol, and corrected for its size, with r²SCAN's changes of energy in a larger supercell of 144 atoms", "program": "Our DFT code, after the semilocal runs in VASP 6.6.1, with our own scripts for the search, the relaxations and the size correction", "known_error": "As it's run here, against 16 measured levels of s and p elements on a site (13 in Si or Ge), this method was 0.10 eV off on average, or 10% of the gap (42% at worst), and mostly too high, where guessing mid-gap is 31% off. That passed our mark. It gave no value for 2 more. The tests of the method as it's run here weren't blind: the calculation, and our rules for which values count, were refined after results on those cases had been seen, though nothing was fitted to them. Localised holes have come out over 1 eV too deep, which for Li in MgO is over 150% of the measured depth."}, "values": {"host_band_gap_eV": 4.66, "stable_charges": [1, 0], "further_charges_may_be_stable": true, "transition_levels": [{"charges": "+1/0", "above_valence_band_eV": 1.41, "below_conduction_band_eV": 3.25}], "capture_of_a_carrier": {"charge_before": 1, "captures": "electron", "zero_phonon_line_eV": 3.25, "relaxation_energy_eV": 1.65, "mean_phonon_energy_meV": 59, "huang_rhys_factor": 28.1, "classical_barrier_to_nonradiative_capture_eV": 0.39, "emission_peak_if_radiative_eV": 1.6, "emission_width_at_300_K_eV": 0.81}}}}, "formation_energy_from_the_elements_in_mid_gap": {"about": "The guest comes from its element at 0 K, and any atom that it replaces returns to its own, so no compound limits their chemical potentials. The Fermi level is in the middle of HSE06's gap, and each method has its own lowest charge there. The elements have r²SCAN's structures and magnetic orders in each method, but for weak moments and moves worth under 0.05 eV, and any change that r²SCAN found in a larger supercell is added in each. Unless it's noted otherwise, the r²SCAN and rev-vdW-DF2 values are VASP's, shifted by our DFT code's difference from it on single points in r²SCAN. The HSE06 value comes from the same code and supercells as its levels, with no dispersion forces. The rev-vdW-DF2 value comes from single points in VASP on r²SCAN's structures and spins, at each charge within 0.5 eV of the lowest in r²SCAN. HSE06's and rev-vdW-DF2's formation energies haven't been checked against measurements. HSE06's value rests on elemental Ti, and a hybrid is poorly suited to a metal with partly filled d bands.", "r²SCAN": {"program": "VASP, shifted towards our DFT code", "charge": 0, "energy_eV": 4.88}, "HSE06": {"program": "our DFT code", "charge": 0, "energy_eV": 4.91, "by_charge_with_fermi_level_at_valence_band_top_eV": {"0": 4.91}}, "rev-vdW-DF2": {"program": "VASP, shifted towards our DFT code", "charge": 0, "energy_eV": 4.75}, "agreement": {"on_the_sign": "they agree", "spread_eV": 0.16, "spread_as_percent_of_the_mean_size": 3}}, "explaining_quantities": {"about": "These are for the first supercell, and the charges that came out stable, except those whose energy is only an estimate. Each functional relaxes from the last one's structure, and stops once it's predicted to gain under 8 meV more (16 in r²SCAN, after its first step), so distances may be a few hundredths of an Å off its own minimum, or still the last one's. One k-point can split bonds that should be equal, by as much as 6% for a soft centre in a narrow gap, and so a splitting of that size doesn't show a real distortion. A guest's move off its site may be false too. Orbitals are Kohn–Sham ones at the supercell's one k-point, which misses the band edges, and count from that functional's own valence-band top with no correction for the cell's charge, so they aren't transition levels. The nearest atoms needn't all be bonded.", "host_band_edges_on_r²SCAN's_structure_with_the_mean_potentials_aligned": {"r²SCAN": {"valence_band_top_eV": 0.0, "conduction_band_bottom_eV": 2.51}, "HSE06": {"valence_band_top_eV": -0.63, "conduction_band_bottom_eV": 3.0}}, "host_static_permittivity_in_r²SCAN_principal_values": [27.2, 58.1, 58.1], "r²SCAN": {"moments_and_shares": "within VASP's atomic spheres", "nearest_atoms_of_the_replaced_atom_Å": {"O": [1.93, 1.93, 1.93, 1.93, 1.99, 1.99]}, "by_charge": {"+2": {"is_settled": false, "nearest_atoms_Å": {"O": [1.8, 1.8, 1.88, 1.88, 1.95, 1.96]}, "guest_off_its_site_Å": 0.23, "largest_move_of_a_host_atom_Å": 0.68, "the_cell's_moment_μB": 0, "highest_filled_orbital": {"eV": -0.08, "percent_on_the_guest": 0}, "lowest_empty_orbital": {"eV": 2.89, "percent_on_the_guest": 0}}, "+1": {"nearest_atoms_Å": {"O": [1.86, 1.88, 1.89, 1.89, 1.9, 1.91]}, "guest_off_its_site_Å": 0.07, "largest_move_of_a_host_atom_Å": 0.21, "percent_of_the_trapped_carrier_on_the_guest": 0}, "0": {"nearest_atoms_Å": {"O": [1.89, 1.89, 1.89, 1.89, 1.89, 1.89]}, "guest_off_its_site_Å": 0.0, "largest_move_of_a_host_atom_Å": 0.1, "the_cell's_moment_μB": 0, "highest_filled_orbital": {"eV": -0.07, "percent_on_the_guest": 0}, "lowest_empty_orbital": {"eV": 2.95, "percent_on_the_guest": 0}}}}, "HSE06": {"moments_and_shares": "Hirshfeld's and Voronoi's, in our DFT code", "nearest_atoms_of_the_replaced_atom_Å": {"O": [1.94, 1.94, 1.93, 1.93, 1.98, 1.98]}, "by_charge": {"+2": {"is_settled": false, "nearest_atoms_Å": {"O": [1.79, 1.79, 1.88, 1.88, 1.94, 1.95]}, "guest_off_its_site_Å": 0.26, "largest_move_of_a_host_atom_Å": 0.7, "the_cell's_moment_μB": 0, "highest_filled_orbital": {"eV": -0.03, "percent_on_the_guest": 0}, "lowest_empty_orbital": {"eV": 4.2, "percent_on_the_guest": 0}}, "0": {"is_settled": false, "nearest_atoms_Å": {"O": [1.89, 1.89, 1.9, 1.91, 1.91, 1.91]}, "guest_off_its_site_Å": 0.01, "largest_move_of_a_host_atom_Å": 0.09, "the_cell's_moment_μB": 0, "highest_filled_orbital": {"eV": -0.08, "percent_on_the_guest": 0}, "lowest_empty_orbital": {"eV": 4.15, "percent_on_the_guest": 0}}}}, "DD-RSH-CAM": {"moments_and_shares": "Hirshfeld's and Voronoi's, in our DFT code", "nearest_atoms_of_the_replaced_atom_Å": {"O": [1.94, 1.94, 1.94, 1.94, 1.96, 1.96]}, "by_charge": {"+2": {"is_settled": false, "nearest_atoms_Å": {"O": [1.79, 1.79, 1.88, 1.88, 1.91, 1.93]}, "guest_off_its_site_Å": 0.27, "largest_move_of_a_host_atom_Å": 0.71, "the_cell's_moment_μB": 0, "highest_filled_orbital": {"eV": -0.04, "percent_on_the_guest": 0}, "lowest_empty_orbital": {"eV": 5.18, "percent_on_the_guest": 0}}, "+1": {"nearest_atoms_Å": {"O": [1.83, 1.86, 1.88, 1.88, 1.88, 1.99]}, "guest_off_its_site_Å": 0.14, "largest_move_of_a_host_atom_Å": 0.26, "the_cell's_moment_μB": 1, "moment_on_the_guest_μB": 0.01, "highest_filled_orbital": {"eV": -0.1, "percent_on_the_guest": 0}, "lowest_empty_orbital": {"eV": 3.6, "percent_on_the_guest": 1}}, "0": {"nearest_atoms_Å": {"O": [1.88, 1.88, 1.91, 1.91, 1.91, 1.91]}, "guest_off_its_site_Å": 0.01, "largest_move_of_a_host_atom_Å": 0.09, "the_cell's_moment_μB": 0, "highest_filled_orbital": {"eV": -0.08, "percent_on_the_guest": 0}, "lowest_empty_orbital": {"eV": 5.14, "percent_on_the_guest": 0}}}}}, "structure": {"host": {"relaxed_in": "r²SCAN", "relaxed_by": "our DFT code", "origin_choice": 2, "cell": {"a": 3.778, "c": 9.58}, "sites": [["Ti", "4a", 0, 0.75, 0.125], ["O", "8e", 0, 0.25, 0.0823]], "starting_structure": "a measured one from the Crystallography Open Database"}, "defect_in_r²SCAN": {"supercell_vectors_Å": [[0.0, 0.0, 9.58], [-7.555, 7.555, 0.0], [-9.444, -1.889, 4.79]], "the_16_nearest_atoms_from_the_guest_by_charge_Å": {"+2, not settled": [["O", 0.25, 1.74, -0.38], ["O", -1.74, -0.25, 0.38], ["O", 0.01, -0.17, -1.87], ["O", 0.16, -0.01, 1.87], ["O", 0.74, -1.79, -0.16], ["O", 1.81, -0.74, 0.18], ["Ti", -1.78, -0.15, 2.41], ["Ti", 0.15, 1.78, -2.41], ["Ti", 1.98, -0.21, 2.45], ["Ti", 0.21, -1.98, -2.45], ["Ti", 0.17, 3.65, 0.03], ["Ti", -3.65, -0.17, -0.03], ["O", -1.73, 1.75, -2.81], ["O", -1.75, 1.73, 2.81], ["O", 2.04, 1.64, -2.81], ["O", -1.66, -2.04, 2.81]], "+1": [["O", 0.02, 1.82, -0.4], ["O", -1.85, -0.09, 0.33], ["O", 1.85, -0.11, 0.33], ["O", 0.01, 0.0, 1.89], ["O", 0.0, -0.1, -1.89], ["O", 0.01, -1.9, -0.23], ["Ti", 0.01, 1.84, -2.41], ["Ti", 1.89, -0.06, 2.38], ["Ti", -1.88, -0.06, 2.39], ["Ti", 0.01, -1.95, -2.48], ["Ti", 0.0, 3.7, 0.0], ["Ti", -3.74, -0.07, -0.04], ["Ti", 3.74, -0.07, -0.05], ["O", -1.89, 1.83, 2.79], ["O", -1.88, 1.79, -2.82], ["O", 1.92, 1.84, 2.78]], "0": [["O", 0.0, 0.0, -1.89], ["O", 0.0, 0.0, 1.89], ["O", -1.86, 0.0, 0.37], ["O", -0.01, -1.86, -0.37], ["O", 0.0, 1.86, -0.37], ["O", 1.86, 0.0, 0.36], ["Ti", 1.89, 0.0, 2.39], ["Ti", 0.0, -1.89, -2.39], ["Ti", -1.89, 0.0, 2.39], ["Ti", 0.0, 1.89, -2.39], ["Ti", 0.01, 3.74, 0.02], ["Ti", -3.74, 0.0, -0.02], ["Ti", 0.0, -3.74, 0.02], ["Ti", 3.74, 0.01, -0.02], ["O", -1.88, 1.89, 2.8], ["O", -1.89, 1.88, -2.8]]}}}, "notes": {"on all the methods": ["Charges from +2 to −2 were calculated, in a supercell of 72 atoms whose images lie 9.6 Å apart. There, at one mean-value k-point, away from Γ, VASP relaxed 34 defect structures with PBEsol, and then, with r²SCAN, the best at each charge that the defect held. A relaxation stops, often at its first step in the second functional, once it is predicted to gain under 4 meV more in the first or 8 meV in the second (16 after its first step), and that gain is counted. One that runs out of steps may have up to 50 meV left. The size correction (after Kumagai and Oba) uses a static permittivity of 27 to 58 by axis. Of the structures in PBEsol, 16 began from random distortions, at charges of +2 and 0, and eight of these came to no usable end. Where PBEsol left other forms near the best there, the lowest few were relaxed in r²SCAN too. That stage found no clearly lower state that is counted. Since the first supercell's size can decide between close structures, one more of them, at a charge of +2, was relaxed in r²SCAN in a larger one too. No clearly lower state came of that.", "An electron that might trap itself beside it wasn't sought.", "This Ge has no valence electron left to give once the defect's charge is 0, so at +2 the further holes are on the host's atoms.", "Only the nearest neighbours are listed, so longer bonds may be left out.", "Every value leaves out spin–orbit coupling, which in r²SCAN hardly changes the host's gap.", "The host was relaxed with its symmetry kept. On a coarser k-mesh that both codes took, VASP's gap with the supercell's PAW files differs from our DFT code's in HSE06 by −0.082 eV (−2.3%), and in DD-RSH-CAM by −0.095 eV (−2.1%). The conduction-band bottom is set by our DFT code's gap, so depths below it from VASP's cells would change by as much against VASP's own.", "DD-RSH-CAM's share of exact exchange comes from the electronic permittivity in r²SCAN, and wasn't made self-consistent. Fitted to the screening in the random-phase approximation on r²SCAN's bands, its inverse range is 1.39 Å⁻¹.", "The search can still miss a lower structure. In 91 settled defects of a random sample, twelve further random starting structures at each charge that they held lowered the least energy at some Fermi level by over 0.1 eV in 11, in r²SCAN's first supercell. The median of those falls was 0.4 eV (17% of the gap), and the largest 1.9 eV. Counting unstable charges too, 27 of 424 states fell by over 0.1 eV. This record's values include no such further random structures.", "To scale any error here, 0.1 eV is 2.8% of this crystal's gap in HSE06. The tests and other runs of ours that the methods' notes cite mostly used earlier builds of the programs."], "on r²SCAN": ["Aligned by the mean electrostatic potential, HSE06's valence-band top lies 0.63 eV below r²SCAN's, and its conduction-band bottom 0.49 eV above r²SCAN's, whose gap is 2.51 eV with the supercell's settings. Unless it is said below, a deep level stays put while those edges move, so its depth changes by that edge's shift.", "With r²SCAN, VASP also relaxed the states that are stable or nearly so in a larger supercell, of 144 atoms whose images lie 12.2 Å apart, and corrected them likewise. That changed their energies by +0.09 eV at +2, +0.03 eV at +1, +0.03 eV at +1 with the hole trapped and +0.01 eV at 0. The results include those changes, while the structures and the relaxation that follows a capture are the first cell's. Any other charge takes the change of the nearest one that was repeated without a trapped carrier. Counting from the valence-band top, the first cell alone gave (+2/0) at 0.56 eV. Not all of that is settled.", "At the level (+1/0) the hole is localised on a single O (one with 1 Ge and 2 Ti neighbours). Its energy is taken from the orbital that it empties, in the distorted cell with that orbital filled, since r²SCAN would spread it out, and moves with the valence-band top from r²SCAN to HSE06.", "At a charge of 0, it has 6 O at 1.89 Å, where Ti had 6 O at 1.93 to 1.99 Å. At a charge of +2, it has 6 O at 1.80 to 1.96 Å, where Ti had 6 O at 1.93 to 1.99 Å, and two O have formed a bond of 1.54 Å. At a charge of +1 the defect has the localised hole. 67% of its orbital is on one O. The O's bond to Ge, of 1.89 Å, lengthens by 0.02 Å, and its 2 bonds to Ti, of 1.92 to 2.03 Å, lengthen by between 0.15 and 0.23 Å.", "At a charge of +1 the defect can capture an electron from the conduction-band bottom, which frees 3.10 eV. The atoms then move, by 1.8 amu^½ Å in mass-weighted distance, and give 1.01 eV to phonons, so the emission peaks at 2.08 eV. Of that relaxation, 0.26 eV is the correction for the cell's size, mostly for the ions' polarisation beyond it. The motion and its forces are only those within the cell. By the forces that set off that motion, the phonons' mean energy is 60 meV, and so the Huang–Rhys factor is 17. That makes the band 0.58 eV wide at half its height in the cold, and 0.64 eV at 300 K. The two states' parabolas cross 1.1 eV up, which is the classical barrier to capture without light. Any error in HSE06's gap passes into these energies. Stiff modes rule the phonons' mean energy, so the Huang–Rhys factor is a lower bound. In our tests of an earlier version of this method in GaN, emission peaks were 0.15 to 0.9 eV too low, or 4 to 26% of its gap.", "At a charge of +2, some of the holes are in a bond between the host's own O atoms. In r²SCAN the lowest such bond that we found in the perfect crystal, calculated likewise, has its own level (+2/0) 0.58 eV above the valence-band top. The defect's state in r²SCAN lies 0.13 eV higher than it would with such holes in such bonds far away, so they are taken as the host's, and that method counts no charge from +2 up. By this method a hole also traps itself in the perfect crystal, by 0.35 eV, so no more than the rest of its depth binds it to the defect. Whether a charge more positive than +1 is stable isn't known, since that turns on an energy that this method can't give.", "These numbers aren't settled, and are only for information. With the Fermi level at the valence-band top, the formation energy came out at −0.70 eV at a charge of +2. Counted from the valence-band top, the runs put the level (+2/+1) at 0.50 eV.", "O₂ is taken as no richer than at 1000 K and 1 bar, and all else is at 0 K. With the Fermi level less than 0.21 eV above the valence-band top its energy is below zero, so it would form until it had pushed the Fermi level back.", "In such a compound of Ti, HSE06's gap may be too wide as well as too narrow, and the levels' depths err with it. The edges' error also passes into the formation energies of charged states, and of those with a shallow or localised carrier.", "The chemical potentials rest on energies at 0 K in r²SCAN, by our DFT code, of the elements, the host and any competing phases, each relaxed within its symmetry and searched for lower magnetic states in small cells. Those phases were picked from lists of known and predicted crystals by earlier calculations and learned potentials' estimates, so one may have been missed. Unmeasured cells that seem to be only the host with a little of the guest weren't counted.", "The formation energy depends only on the difference between the two chemical potentials, and other pairs may give the same.", "Between the charges +2 and 0 this Ge's Bader charge changes by only 0.01 e, so the carriers that make that difference probably lie mostly on the host's atoms."], "on HSE06": ["Our DFT code then relaxed the perfect cell and four of the defect's structures in HSE06, on the same lattice. The perfect cell's atoms moved by up to 0.01 Å, which gained 0.06 eV, and the defect's structures were given the same moves beforehand. The valence-band top and the gap of 3.67 eV are HSE06's by our DFT code for the crystal's own cell, whose atoms were relaxed likewise, but on a k-mesh and with its symmetry kept. That widened the gap by 0.04 eV.", "At a charge of +2, some of the holes are in a bond between the host's own O atoms. In HSE06 the lowest such bond that we found in the perfect crystal, calculated likewise, has its own level (+2/0) 0.83 eV above the valence-band top. The defect's state in HSE06 lies 0.10 eV higher than it would with such holes in such bonds far away, so they are taken as the host's, and that method counts no charge from +2 up. Whether a charge more positive than 0 is stable isn't known.", "At each structure's end our DFT code searched for a lower electronic state, with the net spin free. The atoms were held in that search, so it can miss a state that is lower only once they have moved. For the states that count it found none more than 0.03 eV lower.", "With r²SCAN, VASP also relaxed the states that are stable or nearly so in a larger supercell, of 144 atoms whose images lie 12.2 Å apart, and corrected them likewise. That changed their energies by +0.09 eV at +2, +0.03 eV at +1 and +0.01 eV at 0. HSE06 wasn't run in that cell, and its energies at those charges are given the same changes. Any other charge takes the change of the nearest one that was repeated without a trapped carrier. Where its own hole is spread and not trapped, that state takes the change of the one without it.", "As the Fermi level rises through the gap, the defect's charge seems to go from +2 to 0. (+2/0) isn't settled, and came out 0.78 eV above the valence-band top and 2.89 eV below the conduction-band bottom. It takes more than one electron at once (negative U), and there the charge +1 lies 0.13 eV higher. No negative state was found to be stable in the gap.", "Counting from the valence-band top, the study from r²SCAN's energies, in HSE06's gap of 3.63 eV on r²SCAN's structure, has (+2/+1) at 0.50 eV; (+1/0) at 0.53 eV. That study's energy at a charge of +1 isn't plain r²SCAN's, whose self-interaction tends to spread a carrier. The trapped hole's energy is taken from its orbital, as calculated in the same structure without that carrier. Not all of that study's levels are settled.", "At a charge of 0, it has 6 O at 1.90 Å, where Ti had 6 O at 1.94 to 1.97 Å. At a charge of +2, it has 6 O at 1.79 to 1.95 Å, where Ti had 6 O at 1.94 to 1.97 Å, and lies 0.3 Å off the site, and two O have formed a bond of 1.51 Å.", "The defect's own relaxation in HSE06 gained 0.09 eV at +2, 0.05 eV at +1 and 0.01 eV at 0. With self-interaction taken out, the study in r²SCAN traps a hole 0.53 eV from the valence-band top, at a charge of +1. Methods can differ by half an eV or more on such a carrier, even on one structure.", "The following capture's numbers are only for information, and aren't settled, since one of its two states isn't counted as stable. At a charge of +2 the defect can capture an electron from the conduction-band bottom, which frees 2.76 eV. Its luminescence isn't settled, since with the atoms held the charge of +1 didn't stay on the defect, so these numbers are only for information. The atoms then move, by 4.9 amu^½ Å in mass-weighted distance, and give 3.10 eV to phonons, which is more than that, so it gives off no light. Of that relaxation, 0.09 eV is the correction for the cell's size, mostly for the ions' polarisation beyond it. The motion and its forces are only those within the cell. By the forces that set off that motion, the phonons' mean energy is 7 meV, and so the Huang–Rhys factor is 428. The two states' parabolas cross 0.01 eV up, which is the classical barrier to capture without light. Any error in HSE06's gap passes into these energies. This capture is at the level (+2/+1), 0.91 eV above the valence-band top and 2.76 eV below the conduction-band bottom. That isn't among the levels above, since the state at a charge of +1 misses being stable by 0.13 eV where it comes nearest. In that state, with one unpaired electron and 80% of the atoms' spin on one O, it has 6 O at 1.84 to 1.97 Å, where Ti had 6 O at 1.94 to 1.97 Å.", "In such a compound of Ti, HSE06's gap may be too wide as well as too narrow, and the levels' depths err with it."], "on DD-RSH-CAM": ["Our DFT code then relaxed the perfect cell and four of the defect's structures in DD-RSH-CAM, on the same lattice. The perfect cell's atoms moved by up to 0.02 Å, which gained 0.19 eV, and the defect's structures were given the same moves beforehand. The valence-band top and the gap of 4.66 eV are DD-RSH-CAM's by our DFT code for the crystal's own cell, whose atoms were relaxed likewise, but on a k-mesh and with its symmetry kept. That widened the gap by 0.09 eV. DD-RSH-CAM's share of exact exchange falls from 100% at short range to 17% at long range, which is the inverse of the crystal's electronic permittivity, and is half way between at 0.3 Å. Where a band edge is made of d levels whose shell isn't full, DD-RSH-CAM's gap can be far too wide: by 1 to 3 eV in the monoxides from MnO to NiO (Liu et al., 2020, J. Phys.: Condens. Matter 32, 015502). In our tests it is 0.7 eV too wide in TiO₂, whose shell is empty, and in LiCoO₂, whose cobalt has no moment, it is 6.5 eV where HSE06 gives 4.2.", "At a charge of +2, some of the holes are in a bond between the host's own O atoms. In DD-RSH-CAM the lowest such bond that we found in the perfect crystal, calculated likewise, has its own level (+2/0) 1.30 eV above the valence-band top. The defect's state in DD-RSH-CAM lies about as low as it would with such holes in such bonds far away, so they are taken as the host's, and that method counts no charge from +2 up. Whether a charge more positive than +1 is stable isn't known.", "At each structure's end our DFT code searched for a lower electronic state, with the net spin free. The atoms were held in that search, so it can miss a state that is lower only once they have moved. For the states that count it found none more than 0.03 eV lower.", "With r²SCAN, VASP also relaxed the states that are stable or nearly so in a larger supercell, of 144 atoms whose images lie 12.2 Å apart, and corrected them likewise. That changed their energies by +0.09 eV at +2, +0.03 eV at +1 and +0.01 eV at 0. DD-RSH-CAM wasn't run in that cell, and its energies at those charges are given the same changes. Any other charge takes the change of the nearest one that was repeated without a trapped carrier. Where its own hole is spread and not trapped, that state takes the change of the one without it.", "As the Fermi level rises through the gap, the defect's charge seems to go from +2 to +1, then 0. (+2/+1) isn't settled, and came out 1.16 eV above the valence-band top and 3.50 eV below the conduction-band bottom. (+1/0) lies 1.41 eV above the valence-band top and 3.25 eV below the conduction-band bottom. No negative state was found to be stable in the gap.", "Counting from the valence-band top, the study from r²SCAN's energies, in HSE06's gap of 3.6 eV, has (+2/+1) at 0.50 eV; (+1/0) at 0.53 eV. That puts (+2/+1) 3.14 eV and (+1/0) 3.10 eV below HSE06's conduction-band bottom. That study's energy at a charge of +1 isn't plain r²SCAN's, whose self-interaction tends to spread a carrier. The trapped hole's energy is taken from its orbital, as calculated in the same structure without that carrier. Not all of that study's levels are settled.", "At a charge of 0, it has 6 O at 1.88 to 1.91 Å, where Ti had 6 O at 1.94 to 1.96 Å. At a charge of +1, with one unpaired electron and 85% of the atoms' spin on one O, it has 6 O at 1.83 to 1.99 Å, where Ti had 6 O at 1.94 to 1.96 Å. At a charge of +2, it has 6 O at 1.79 to 1.93 Å, where Ti had 6 O at 1.94 to 1.96 Å, and lies 0.3 Å off the site, and 2 O atoms have moved 0.7 Å off their sites, and two O have formed a bond of 1.48 Å.", "The defect's own relaxation in DD-RSH-CAM gained 0.19 eV at +2, 0.10 eV at +1 and 0.01 eV at 0. With self-interaction taken out, the study in r²SCAN traps a hole 0.53 eV from the valence-band top, at a charge of +1. Methods can differ by half an eV or more on such a carrier, even on one structure.", "At a charge of +1 the defect can capture an electron from the conduction-band bottom, which frees 3.25 eV. The atoms then move, by 2.4 amu^½ Å in mass-weighted distance, and give 1.65 eV to phonons, so the emission peaks at 1.60 eV. Of that relaxation, 0.31 eV is the correction for the cell's size, mostly for the ions' polarisation beyond it. The motion and its forces are only those within the cell. By the forces that set off that motion, the phonons' mean energy is 59 meV, and so the Huang–Rhys factor is 28. That makes the band 0.73 eV wide at half its height in the cold, and 0.81 eV at 300 K. The two states' parabolas cross 0.39 eV up, which is the classical barrier to capture without light. Any error in DD-RSH-CAM's gap passes into these energies. Stiff modes rule the phonons' mean energy, so the Huang–Rhys factor is a lower bound. This hybrid's light, as it's calculated here, wasn't checked against measurement.", "The search can miss holes that are trapped on separate anions, and the hybrid was given a further start for them only where its notes say so, on one choice of atoms. So a state with several holes may lie lower than any here, by some tenths of an eV or more, which would move or add levels on the valence band's side."]}, "run_times": ["HSE06 single point, with a search for lower states, in our DFT code (72 atoms): 349 s on 8 vCPUs (AMD EPYC).", "HSE06 relaxation, with a search for lower states, in our DFT code (72 atoms): 170 s on 8 vCPUs (AMD EPYC).", "HSE06 band edges of the host in our DFT code (6 atoms): 8 s on 16 vCPUs (AMD EPYC).", "HSE06 relaxation of the host's own cell in our DFT code (6 atoms): 70 s on 8 vCPUs (Intel Xeon).", "HSE06 band edges of the host in our DFT code (6 atoms): 18 s on 8 vCPUs (AMD EPYC).", "HSE06 relaxation, with a search for lower states, in our DFT code, 4 runs (72 atoms): 15 to 33 s each on one H200.", "DD-RSH-CAM single point, with a search for lower states, in our DFT code (72 atoms): 396 s on 8 vCPUs (AMD EPYC).", "DD-RSH-CAM relaxation, with a search for lower states, in our DFT code (72 atoms): 197 s on 8 vCPUs (AMD EPYC).", "DD-RSH-CAM band edges of the host in our DFT code (6 atoms): 13 s on 16 vCPUs (AMD EPYC).", "DD-RSH-CAM relaxation of the host's own cell in our DFT code (6 atoms): 35 s on 8 vCPUs (AMD EPYC).", "DD-RSH-CAM band edges of the host in our DFT code (6 atoms): 32 s on 8 vCPUs (AMD EPYC).", "DD-RSH-CAM relaxation, with a search for lower states, in our DFT code, 4 runs (72 atoms): 27 to 50 s each on one H200.", "HSE06 single point, with a search for lower states, in our DFT code (72 atoms): 15 s on one H200.", "DD-RSH-CAM single point, with a search for lower states, in our DFT code (72 atoms): 12 s on one H200.", "HSE06 single point of a reference in our DFT code, 2 runs (2 atoms): 20 to 37 s each on 8 vCPUs (AMD EPYC).", "r²SCAN single point, with a search for lower states, in our DFT code, 4 runs (72 atoms): 30 to 77 s each on 8 vCPUs (AMD EPYC).", "r²SCAN single point of a reference in our DFT code, 2 runs (2 atoms): 4 to 6 s each on 8 vCPUs (AMD EPYC)."]}